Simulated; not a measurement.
{"formula": "Sr4Mg3Ga2", "space_group": "C2/m", "property": "electric field gradients and quadrupole couplings", "method": {"name": "r²SCAN", "program": "dft", "known_error": "In our tests on 74 crystals, 83 quadrupole couplings of various elements lay typically 10% from the measured ones, and within 25% four times in five, though small ones can be far off."}, "notes": ["The gradients are for atoms at rest. Vzz is the tensor's principal value of largest size. A coupling is the size of eQVzz/h, for the isotope's tabulated quadrupole moment Q (Stone, IAEA, INDC(NDS)-0833, 2021). A site's number counts its element's sites in the structure's order."], "caution": "Some of these results are doubtful; see the notes after them.", "structure": {"cell": {"a": 17.46, "b": 4.612, "c": 7.671, "beta": 107.01}, "sites": [["Sr", "4i", 0.2297, 0, 0.1909], ["Sr", "4i", 0.4218, 0, 0.6403], ["Mg", "2a", 0, 0, 0], ["Mg", "4i", 0.0906, 0, 0.7179], ["Ga", "4i", 0.3975, 0, 0.0514]], "relaxed_in": "r²SCAN", "starting_structure": "a calculated one from the Alexandria database"}, "values": {"sites": {"Sr1": {"Vzz_1e21_V_per_m2": 4.72, "asymmetry": 0.15, "isotope": "87Sr", "quadrupole_coupling_size_MHz": 34.8, "highest_NQR_line_MHz": 5.79}, "Sr2": {"Vzz_1e21_V_per_m2": 3.12, "asymmetry": 0.25, "isotope": "87Sr", "quadrupole_coupling_size_MHz": 23.0, "highest_NQR_line_MHz": 3.82}, "Mg1": {"Vzz_1e21_V_per_m2": 1.22, "asymmetry": 0.05, "isotope": "25Mg", "quadrupole_coupling_size_MHz": 5.88, "highest_NQR_line_MHz": 1.76}, "Mg2": {"Vzz_1e21_V_per_m2": -0.49, "asymmetry": 0.36, "isotope": "25Mg", "quadrupole_coupling_size_MHz": 2.37, "highest_NQR_line_MHz": 0.694}, "Ga": {"Vzz_1e21_V_per_m2": 4.55, "asymmetry": 0.27, "Vzz_axis": "at 75° to its shortest bond (to Mg)", "isotope": "69Ga", "quadrupole_coupling_size_MHz": 18.8, "highest_NQR_line_MHz": 9.52}}}, "ground_state": {"method": "r²SCAN", "program": "dft", "energy_above_hull_meV_per_atom": 78, "magnetic_order": "none"}, "notes_on_the_results": {"notes": ["By Löwdin's projections, Ga's p orbital along the axis of Vzz holds 0.88 electrons, and the two across it 1.05 each on average. These counts move charge from anions to cations, so they compare only between sites with like neighbours, and to about 0.03 electron. In our tests an imbalance of under 0.2 electron followed the gradient poorly.", "At Sr1, Sr2, Mg1 and Mg2, a coarser mesh of k-points may change the gradient by up to a quarter, or by 0.04 × 10²¹ V/m² where it is small."]}, "run_times": {"this_property": ["r²SCAN single point with electric field gradients, 2 runs (9 atoms): 20 s (756 k-points) and 34 s (1,440 k-points) on 16 vCPUs (AMD EPYC).", "r²SCAN single point (9 atoms, 360 k-points): 15 s on 16 vCPUs (AMD EPYC).", "Together these used 18 vCPU-minutes."]}}